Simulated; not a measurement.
{"material": "amorphous Ti₀.₈Al₀.₂O₁.₃₈N₀.₃₅ on GaN", "family": "amorphous insulators on GaN and silicon carbide", "design": {"channel": "GaN", "host": "Ti", "guest": "Al", "share": 0.2, "nitrogen": 0.2}, "what": "one periodic stack of amorphous Ti₀.₈Al₀.₂O₁.₃₈N₀.₃₅ and GaN(0001), with two interfaces", "formula": "Al9Ga120Ti36H18N137O69", "method": "Quenched from the melt with the learned potential PET-MAD, and partly relaxed in r²SCAN with the channel's inner planes held. The barriers use this stack's line-up, HSE06 edges for the channel, and dielectric-dependent PBE0 edges for the vibrating glass. The channel is two mirrored halves, whose backs are capped with hydrogen and face each other across a gap.", "check_against_measurements": {"summary": "Barriers for holes were compared with 18 photoemission values from three groups, mostly of simple oxides on GaN. A change of insulator within one group's values was 0.63 eV off, against 1.03 eV for predicting no change, but among the metal oxides alone it was hardly better than predicting no change. Barriers for electrons failed the same check (1.6 eV off, no better than no change), and oxynitrides, the interface's own dipole and the other properties are unchecked.", "properties": {"barrier for holes": {"bar": "missed, with an error in a change of 0.63 eV, where 0.5 was allowed and predicting no change gives 1.03", "least_change_taken_as_resolved": "0.65 eV"}}, "failed": {"barrier for electrons": "an error in a change of 1.63 eV, against a bar of 0.50 and 1.60 for predicting no change"}}, "known_limit": "Against 12 measured cases on GaN and SiC, ten of this method's conduction edges were within about 0.8 eV, as often high as low. MgO's was about 3 eV too low, and that of an oxide of Al and Ti 1.5 eV too high. So a change in the barrier for electrons between insulators was no better than predicting none.", "caveats": ["By our own rule, a cell is partly crystallised if its cations' strongest Bragg peak is over half a perfect crystal's. Glassy ones have 0.15 to 0.4 of it, and some lie between.", "The hybrid's gaps of these glasses can miss those of real films by about 2 eV either way. Silica's is 9.9 eV against a measured 8.9 (Afanas'ev and Stesmans, 2000), and MgO's barriers on GaN are 2.3 eV for holes and 0.1 for electrons, against a measured 1.2 and 2.8 (Supardan and colleagues, 2019)."], "why_null": "On GaN, this method put the conduction edge about 3 eV too low for MgO, and 1.5 eV too high for an oxide of Al and Ti, so it gives no barrier for electrons for insulators like those.", "against_photoemission": "This very pair wasn't compared. In the check's TiO₂ on GaN, the insulator's conduction edge over the channel's valence edge is 0.53 eV above one group's measured value, and the barrier for holes is 0.34 eV above one group's measured value. Nitrogen moves the valence edge, and this design may miss by another amount.", "quench_ps": 13.8, "partly_crystallised": false, "strongest_bragg_peak_of_the_cations": 0.183, "barriers_ev": {"electrons": null, "holes": 0.083}, "r2scan_gap_at_one_k_point_ev": 2.064, "largest_force_left_ev_angstrom": 0.08, "structure_from_learned_potential": {"lattice_angstrom": [[9.567, 5.524, 0.0], [-9.567, 5.524, 0.0], [0.0, 0.0, 46.002]], "sites_fractional": [["Ga", 0.998, 0.498, 0.6102], ["Ga", 0.1684, 0.8342, 0.6081], ["Ga", 0.0004, 0.0026, 0.6128], ["Ga", 0.1645, 0.3341, 0.6089], ["Ga", 0.3371, 0.6657, 0.6087], ["Ga", 0.3262, 0.1668, 0.6096], ["Ga", 0.4993, 0.5034, 0.6118], ["Ga", 0.6652, 0.8344, 0.6088], ["Ga", 0.4985, 0.0033, 0.6081], ["Ga", 0.6661, 0.343, 0.6116], ["Ga", 0.8348, 0.6747, 0.6084], ["Ga", 0.8303, 0.167, 0.6074], ["N", 0.1677, 0.6655, 0.596], ["N", 0.3326, 0.003, 0.5951], ["N", 0.1616, 0.1648, 0.5953], ["N", 0.3336, 0.4991, 0.5956], ["N", 0.4993, 0.8361, 0.5952], ["N", 0.4953, 0.3344, 0.5972], ["N", 0.6646, 0.6685, 0.5951], ["N", 0.8337, 0.0001, 0.5965], ["N", 0.6653, 0.1741, 0.5963], ["N", 0.8356, 0.5059, 0.5962], ["N", 0.0038, 0.8393, 0.5963], ["N", 0.9959, 0.333, 0.5947], ["Ga", 0.1666, 0.666, 0.5534], ["Ga", 0.3333, 0.0008, 0.553], ["Ga", 0.1656, 0.1658, 0.5535], ["Ga", 0.3337, 0.4994, 0.5534], ["Ga", 0.4999, 0.8335, 0.553], ["Ga", 0.4994, 0.3337, 0.5542], ["Ga", 0.6657, 0.6663, 0.5532], ["Ga", 0.8343, 0.9997, 0.5536], ["Ga", 0.6666, 0.1685, 0.5535], ["Ga", 0.8338, 0.5005, 0.5537], ["Ga", 0.0006, 0.8349, 0.5536], ["Ga", 1.0, 0.3337, 0.5529], ["N", 0.0, 0.5, 0.5396], ["N", 0.1667, 0.8333, 0.5396], ["N", 0.0, 0.0, 0.5396], ["N", 0.1667, 0.3333, 0.5396], ["N", 0.3333, 0.6667, 0.5396], ["N", 0.3333, 0.1667, 0.5396], ["N", 0.5, 0.5, 0.5396], ["N", 0.6667, 0.8333, 0.5396], ["N", 0.5, 0.0, 0.5396], ["N", 0.6667, 0.3333, 0.5396], ["N", 0.8333, 0.6667, 0.5396], ["N", 0.8333, 0.1667, 0.5396], ["Ga", 0.0, 0.5, 0.497], ["Ga", 0.1667, 0.8333, 0.497], ["Ga", 0.0, 0.0, 0.497], ["Ga", 0.1667, 0.3333, 0.497], ["Ga", 0.3333, 0.6667, 0.497], ["Ga", 0.3333, 0.1667, 0.497], ["Ga", 0.5, 0.5, 0.497], ["Ga", 0.6667, 0.8333, 0.497], ["Ga", 0.5, 0.0, 0.497], ["Ga", 0.6667, 0.3333, 0.497], ["Ga", 0.8333, 0.6667, 0.497], ["Ga", 0.8333, 0.1667, 0.497], ["N", 0.1667, 0.6667, 0.4831], ["N", 0.3333, 1.0, 0.4831], ["N", 0.1667, 0.1667, 0.4831], ["N", 0.3333, 0.5, 0.4831], ["N", 0.5, 0.8333, 0.4831], ["N", 0.5, 0.3333, 0.4831], ["N", 0.6667, 0.6667, 0.4831], ["N", 0.8333, 1.0, 0.4831], ["N", 0.6667, 0.1667, 0.4831], ["N", 0.8333, 0.5, 0.4831], ["N", 0.0, 0.8333, 0.4831], ["N", 1.0, 0.3333, 0.4831], ["Ga", 0.1667, 0.6667, 0.4406], ["Ga", 0.3333, 1.0, 0.4406], ["Ga", 0.1667, 0.1667, 0.4406], ["Ga", 0.3333, 0.5, 0.4406], ["Ga", 0.5, 0.8333, 0.4406], ["Ga", 0.5, 0.3333, 0.4406], ["Ga", 0.6667, 0.6667, 0.4406], ["Ga", 0.8333, 1.0, 0.4406], ["Ga", 0.6667, 0.1667, 0.4406], ["Ga", 0.8333, 0.5, 0.4406], ["Ga", 0.0, 0.8333, 0.4406], ["Ga", 1.0, 0.3333, 0.4406], ["N", 0.0, 0.5, 0.4266], ["N", 0.1667, 0.8333, 0.4266], ["N", 0.0, 0.0, 0.4266], ["N", 0.1667, 0.3333, 0.4266], ["N", 0.3333, 0.6667, 0.4266], ["N", 0.3333, 0.1667, 0.4266], ["N", 0.5, 0.5, 0.4266], ["N", 0.6667, 0.8333, 0.4266], ["N", 0.5, 0.0, 0.4266], ["N", 0.6667, 0.3333, 0.4266], ["N", 0.8333, 0.6667, 0.4266], ["N", 0.8333, 0.1667, 0.4266], ["Ga", 0.0, 0.5, 0.3841], ["Ga", 0.1667, 0.8333, 0.3841], ["Ga", 0.0, 0.0, 0.3841], ["Ga", 0.1667, 0.3333, 0.3841], ["Ga", 0.3333, 0.6667, 0.3841], ["Ga", 0.3333, 0.1667, 0.3841], ["Ga", 0.5, 0.5, 0.3841], ["Ga", 0.6667, 0.8333, 0.3841], ["Ga", 0.5, 0.0, 0.3841], ["Ga", 0.6667, 0.3333, 0.3841], ["Ga", 0.8333, 0.6667, 0.3841], ["Ga", 0.8333, 0.1667, 0.3841], ["N", 0.1667, 0.6667, 0.3702], ["N", 0.3333, 1.0, 0.3702], ["N", 0.1667, 0.1667, 0.3702], ["N", 0.3333, 0.5, 0.3702], ["N", 0.5, 0.8333, 0.3702], ["N", 0.5, 0.3333, 0.3702], ["N", 0.6667, 0.6667, 0.3702], ["N", 0.8333, 1.0, 0.3702], ["N", 0.6667, 0.1667, 0.3702], ["N", 0.8333, 0.5, 0.3702], ["N", 0.0, 0.8333, 0.3702], ["N", 1.0, 0.3333, 0.3702], ["H", 0.3333, 1.0, 0.348], ["H", 0.1667, 0.1667, 0.348], ["H", 0.3333, 0.5, 0.348], ["H", 0.5, 0.8333, 0.348], ["H", 0.6667, 0.6667, 0.348], ["H", 0.6667, 0.1667, 0.348], ["H", 0.8333, 0.5, 0.348], ["H", 0.0, 0.8333, 0.348], ["H", 1.0, 0.3333, 0.348], ["Ga", 0.0008, 0.4958, 0.0015], ["Ga", 0.1628, 0.8217, 0.996], ["Ga", 0.9983, 0.9984, 0.9997], ["Ga", 0.1668, 0.3335, 0.0024], ["Ga", 0.3385, 0.6697, 0.9995], ["Ga", 0.3328, 0.1664, 0.998], ["Ga", 0.5, 0.4996, 0.0023], ["Ga", 0.6673, 0.831, 0.0018], ["Ga", 0.5014, 0.0023, 0.9998], ["Ga", 0.6674, 0.3351, 0.999], ["Ga", 0.8305, 0.6646, 0.0024], ["Ga", 0.8336, 0.1639, 0.0031], ["N", 0.1693, 0.6638, 0.0137], ["N", 0.3275, 0.9953, 0.0116], ["N", 0.1667, 0.164, 0.0133], ["N", 0.3335, 0.5019, 0.0147], ["N", 0.5027, 0.8374, 0.0143], ["N", 0.4992, 0.3312, 0.0139], ["N", 0.6644, 0.665, 0.0159], ["N", 0.8331, 0.9959, 0.0155], ["N", 0.6663, 0.1689, 0.0138], ["N", 0.8342, 0.4979, 0.0142], ["N", 0.0022, 0.8317, 0.0123], ["N", 0.0004, 0.331, 0.0158], ["Ga", 0.1676, 0.6671, 0.0561], ["Ga", 0.3318, 0.999, 0.0551], ["Ga", 0.1671, 0.166, 0.0562], ["Ga", 0.3334, 0.501, 0.0569], ["Ga", 0.5003, 0.8341, 0.0565], ["Ga", 0.4999, 0.3325, 0.0563], ["Ga", 0.6663, 0.6666, 0.0575], ["Ga", 0.8336, 0.9991, 0.0572], ["Ga", 0.6661, 0.167, 0.0564], ["Ga", 0.833, 0.4988, 0.0566], ["Ga", 0.0015, 0.8336, 0.0557], ["Ga", 0.0003, 0.3334, 0.0575], ["N", 0.0, 0.5, 0.0704], ["N", 0.1667, 0.8333, 0.0704], ["N", 0.0, 0.0, 0.0704], ["N", 0.1667, 0.3333, 0.0704], ["N", 0.3333, 0.6667, 0.0704], ["N", 0.3333, 0.1667, 0.0704], ["N", 0.5, 0.5, 0.0704], ["N", 0.6667, 0.8333, 0.0704], ["N", 0.5, 0.0, 0.0704], ["N", 0.6667, 0.3333, 0.0704], ["N", 0.8333, 0.6667, 0.0704], ["N", 0.8333, 0.1667, 0.0704], ["Ga", 0.0, 0.5, 0.1129], ["Ga", 0.1667, 0.8333, 0.1129], ["Ga", 0.0, 0.0, 0.1129], ["Ga", 0.1667, 0.3333, 0.1129], ["Ga", 0.3333, 0.6667, 0.1129], ["Ga", 0.3333, 0.1667, 0.1129], ["Ga", 0.5, 0.5, 0.1129], ["Ga", 0.6667, 0.8333, 0.1129], ["Ga", 0.5, 0.0, 0.1129], ["Ga", 0.6667, 0.3333, 0.1129], ["Ga", 0.8333, 0.6667, 0.1129], ["Ga", 0.8333, 0.1667, 0.1129], ["N", 0.1667, 0.6667, 0.1268], ["N", 0.3333, 1.0, 0.1268], ["N", 0.1667, 0.1667, 0.1268], ["N", 0.3333, 0.5, 0.1268], ["N", 0.5, 0.8333, 0.1268], ["N", 0.5, 0.3333, 0.1268], ["N", 0.6667, 0.6667, 0.1268], ["N", 0.8333, 1.0, 0.1268], ["N", 0.6667, 0.1667, 0.1268], ["N", 0.8333, 0.5, 0.1268], ["N", 0.0, 0.8333, 0.1268], ["N", 1.0, 0.3333, 0.1268], ["Ga", 0.1667, 0.6667, 0.1694], ["Ga", 0.3333, 1.0, 0.1694], ["Ga", 0.1667, 0.1667, 0.1694], ["Ga", 0.3333, 0.5, 0.1694], ["Ga", 0.5, 0.8333, 0.1694], ["Ga", 0.5, 0.3333, 0.1694], ["Ga", 0.6667, 0.6667, 0.1694], ["Ga", 0.8333, 1.0, 0.1694], ["Ga", 0.6667, 0.1667, 0.1694], ["Ga", 0.8333, 0.5, 0.1694], ["Ga", 0.0, 0.8333, 0.1694], ["Ga", 1.0, 0.3333, 0.1694], ["N", 0.0, 0.5, 0.1833], ["N", 0.1667, 0.8333, 0.1833], ["N", 0.0, 0.0, 0.1833], ["N", 0.1667, 0.3333, 0.1833], ["N", 0.3333, 0.6667, 0.1833], ["N", 0.3333, 0.1667, 0.1833], ["N", 0.5, 0.5, 0.1833], ["N", 0.6667, 0.8333, 0.1833], ["N", 0.5, 0.0, 0.1833], ["N", 0.6667, 0.3333, 0.1833], ["N", 0.8333, 0.6667, 0.1833], ["N", 0.8333, 0.1667, 0.1833], ["Ga", 0.0, 0.5, 0.2258], ["Ga", 0.1667, 0.8333, 0.2258], ["Ga", 0.0, 0.0, 0.2258], ["Ga", 0.1667, 0.3333, 0.2258], ["Ga", 0.3333, 0.6667, 0.2258], ["Ga", 0.3333, 0.1667, 0.2258], ["Ga", 0.5, 0.5, 0.2258], ["Ga", 0.6667, 0.8333, 0.2258], ["Ga", 0.5, 0.0, 0.2258], ["Ga", 0.6667, 0.3333, 0.2258], ["Ga", 0.8333, 0.6667, 0.2258], ["Ga", 0.8333, 0.1667, 0.2258], ["N", 0.1667, 0.6667, 0.2397], ["N", 0.3333, 1.0, 0.2397], ["N", 0.1667, 0.1667, 0.2397], ["N", 0.3333, 0.5, 0.2397], ["N", 0.5, 0.8333, 0.2397], ["N", 0.5, 0.3333, 0.2397], ["N", 0.6667, 0.6667, 0.2397], ["N", 0.8333, 1.0, 0.2397], ["N", 0.6667, 0.1667, 0.2397], ["N", 0.8333, 0.5, 0.2397], ["N", 0.0, 0.8333, 0.2397], ["N", 1.0, 0.3333, 0.2397], ["H", 0.3333, 1.0, 0.2619], ["H", 0.1667, 0.1667, 0.2619], ["H", 0.3333, 0.5, 0.2619], ["H", 0.5, 0.8333, 0.2619], ["H", 0.6667, 0.6667, 0.2619], ["H", 0.6667, 0.1667, 0.2619], ["H", 0.8333, 0.5, 0.2619], ["H", 0.0, 0.8333, 0.2619], ["H", 1.0, 0.3333, 0.2619], ["O", 0.6368, 0.16, 0.8409], ["N", 0.8992, 0.3255, 0.7052], ["Al", 0.5188, 0.6701, 0.94], ["Ti", 0.0535, 0.6066, 0.9315], ["N", 0.6046, 0.8062, 0.757], ["O", 0.7723, 0.0069, 0.8028], ["Ti", 0.9524, 0.5148, 0.7116], ["N", 0.7015, 0.4395, 0.7929], ["N", 0.7912, 0.7117, 0.7527], ["O", 0.4978, 0.0212, 0.9594], ["O", 0.8492, 0.154, 0.964], ["O", 0.4816, 0.3512, 0.9151], ["Al", 0.1069, 0.4778, 0.7675], ["Ti", 0.0094, 0.3126, 0.9385], ["O", 0.1964, 0.9704, 0.819], ["N", 0.1054, 0.0638, 0.8726], ["O", 0.9712, 0.8909, 0.7107], ["O", 0.6133, 0.219, 0.9046], ["Ti", 0.0144, 0.8748, 0.7503], ["O", 0.4585, 0.4443, 0.8021], ["Ti", 0.9914, 0.8739, 0.8802], ["Ti", 0.757, 0.0839, 0.8367], ["O", 0.3895, 0.0003, 0.9122], ["O", 0.4366, 0.6841, 0.8102], ["Ti", 0.3769, 0.0282, 0.8218], ["O", 0.3907, 0.7091, 0.9603], ["Ti", 0.2445, 0.1903, 0.8471], ["N", 0.1639, 0.6415, 0.7024], ["O", 0.9816, 0.0074, 0.7685], ["O", 0.9841, 0.7423, 0.7843], ["Ti", 0.7689, 0.8638, 0.7814], ["O", 0.4636, 0.1987, 0.8026], ["Ti", 0.3093, 0.3677, 0.7291], ["Ti", 0.6552, 0.0122, 0.6695], ["O", 0.6758, 0.8224, 0.9612], ["O", 0.0293, 0.1863, 0.6944], ["O", 0.2862, 0.2675, 0.6988], ["N", 0.1364, 0.3013, 0.6482], ["O", 0.6078, 0.0933, 0.7004], ["Ti", 0.4056, 0.8488, 0.9317], ["O", 0.4927, 0.8126, 0.6943], ["O", 0.4813, 0.5081, 0.962], ["Ti", 0.6204, 0.6513, 0.734], ["O", 0.1463, 0.7602, 0.9573], ["O", 0.8748, 0.5607, 0.9195], ["O", 0.8102, 0.1589, 0.6491], ["O", 0.6703, 0.9371, 0.8597], ["Al", 0.1289, 0.1931, 0.7773], ["Ti", 0.5015, 0.1744, 0.9361], ["N", 0.7711, 0.9842, 0.7], ["N", 0.8568, 0.9181, 0.9006], ["O", 0.9978, 0.0024, 0.6541], ["O", 0.9288, 0.8061, 0.8452], ["O", 0.6735, 0.4066, 0.6491], ["O", 0.9701, 0.9936, 0.9596], ["O", 0.5267, 0.5497, 0.6509], ["O", 0.4212, 0.9198, 0.7981], ["N", 0.3737, 0.5199, 0.9145], ["Al", 0.0427, 0.5122, 0.8339], ["O", 0.2583, 0.7081, 0.9086], ["O", 0.3177, 0.3728, 0.865], ["O", 0.6457, 0.8501, 0.6492], ["O", 0.3466, 0.6593, 0.6499], ["Ti", 0.3336, 0.3622, 0.9388], ["N", 0.1036, 0.3154, 0.751], ["O", 0.8596, 0.4332, 0.8412], ["O", 0.3755, 0.9039, 0.8567], ["O", 0.0662, 0.4449, 0.8031], ["Ti", 0.7138, 0.5649, 0.6689], ["Ti", 0.6839, 0.239, 0.7289], ["Ti", 0.1804, 0.6558, 0.6624], ["O", 0.1044, 0.6963, 0.8346], ["O", 0.4254, 0.8888, 0.7412], ["Ti", 0.9888, 0.3051, 0.6659], ["O", 0.8785, 0.1507, 0.9157], ["Ti", 0.2181, 0.7493, 0.8702], ["O", 0.6473, 0.3373, 0.9583], ["O", 0.2843, 0.1236, 0.6492], ["N", 0.5532, 0.8343, 0.9148], ["N", 0.7514, 0.1315, 0.7473], ["O", 0.9973, 0.5429, 0.7524], ["N", 0.3974, 0.1535, 0.8572], ["O", 0.5097, 0.4585, 0.7421], ["O", 0.6079, 0.4486, 0.8554], ["O", 0.2023, 0.8301, 0.6482], ["O", 0.1737, 0.3401, 0.9618], ["Ti", 0.683, 0.3626, 0.8314], ["O", 0.6401, 0.6267, 0.9131], ["Ti", 0.4988, 0.4703, 0.8838], ["Ti", 0.9367, 0.2019, 0.7257], ["O", 0.196, 0.9459, 0.7516], ["Ti", 0.4929, 0.0892, 0.8768], ["Al", 0.0445, 0.8019, 0.8194], ["O", 0.2776, 0.6346, 0.7602], ["Ti", 0.7087, 0.5174, 0.9354], ["N", 0.6719, 0.693, 0.6948], ["Al", 0.5163, 0.6877, 0.6704], ["Ti", 0.2153, 0.4626, 0.8917], ["Ti", 0.6335, 0.9615, 0.7284], ["Al", 0.332, 0.0004, 0.6632], ["O", 0.2962, 0.2444, 0.761], ["O", 0.9266, 0.1845, 0.8547], ["O", 0.3193, 0.9972, 0.6992], ["O", 0.5086, 0.1841, 0.745], ["Ti", 0.8243, 0.9861, 0.9423], ["O", 0.3769, 0.5589, 0.7137], ["O", 0.1815, 0.5556, 0.8603], ["Ti", 0.4908, 0.3345, 0.7768], ["N", 0.0592, 0.4532, 0.9116], ["O", 0.7791, 0.6289, 0.9644], ["O", 0.8261, 0.7185, 0.6475], ["Ti", 0.9805, 0.1251, 0.8866], ["Al", 0.3628, 0.0148, 0.7347], ["Ti", 0.5338, 0.6053, 0.8229], ["O", 0.8677, 0.588, 0.691], ["O", 0.3509, 0.1986, 0.9575], ["Ti", 0.6589, 0.8099, 0.8871], ["O", 0.9976, 0.4665, 0.9618], ["N", 0.0249, 0.4893, 0.6512], ["Ti", 0.8318, 0.5629, 0.7672], ["O", 0.0954, 0.7872, 0.8894], ["O", 0.704, 0.73, 0.8086], ["O", 0.163, 0.2028, 0.8144], ["O", 0.5435, 0.6469, 0.8631], ["O", 0.4932, 0.0139, 0.6486], ["Al", 0.1596, 0.171, 0.6694], ["Ti", 0.3356, 0.7022, 0.7195], ["Ti", 0.853, 0.8769, 0.6829], ["O", 0.7594, 0.4322, 0.7344], ["O", 0.1396, 0.2758, 0.9095], ["Ti", 0.4306, 0.7843, 0.7795]]}, "structure_after_r2scan": {"lattice_angstrom": [[9.567, 5.524, 0.0], [-9.567, 5.524, 0.0], [0.0, 0.0, 46.002]], "sites_fractional": [["Ga", 0.0, 0.4989, 0.6103], ["Ga", 0.1699, 0.8349, 0.6082], ["Ga", 0.0022, 0.0031, 0.6128], ["Ga", 0.1666, 0.3344, 0.6093], ["Ga", 0.3387, 0.6666, 0.6088], ["Ga", 0.3283, 0.1671, 0.6099], ["Ga", 0.5013, 0.5043, 0.6117], ["Ga", 0.6673, 0.8353, 0.6089], ["Ga", 0.5005, 0.0038, 0.6083], ["Ga", 0.6673, 0.3435, 0.6117], ["Ga", 0.8363, 0.6753, 0.6086], ["Ga", 0.8319, 0.1677, 0.6077], ["N", 0.1695, 0.6666, 0.5959], ["N", 0.3345, 0.0036, 0.5952], ["N", 0.1636, 0.1651, 0.5954], ["N", 0.3353, 0.5002, 0.5956], ["N", 0.5013, 0.8369, 0.5953], ["N", 0.4968, 0.3352, 0.5972], ["N", 0.6669, 0.6696, 0.5952], ["N", 0.8356, 0.0012, 0.5965], ["N", 0.667, 0.1746, 0.5964], ["N", 0.837, 0.5067, 0.5964], ["N", 0.0052, 0.8398, 0.5963], ["N", 0.9977, 0.3335, 0.5949], ["Ga", 0.1669, 0.6661, 0.5535], ["Ga", 0.3335, 0.001, 0.5531], ["Ga", 0.1658, 0.1659, 0.5536], ["Ga", 0.3339, 0.4996, 0.5535], ["Ga", 0.5, 0.8336, 0.5531], ["Ga", 0.4993, 0.3338, 0.5543], ["Ga", 0.666, 0.6665, 0.5533], ["Ga", 0.8345, 0.9999, 0.5537], ["Ga", 0.6668, 0.1686, 0.5536], ["Ga", 0.834, 0.5007, 0.5539], ["Ga", 0.0008, 0.835, 0.5537], ["Ga", 0.0002, 0.3337, 0.5531], ["N", 0.0, 0.5, 0.5396], ["N", 0.1667, 0.8333, 0.5396], ["N", 0.0, 0.0, 0.5396], ["N", 0.1667, 0.3333, 0.5396], ["N", 0.3333, 0.6667, 0.5396], ["N", 0.3333, 0.1667, 0.5396], ["N", 0.5, 0.5, 0.5396], ["N", 0.6667, 0.8333, 0.5396], ["N", 0.5, 0.0, 0.5396], ["N", 0.6667, 0.3333, 0.5396], ["N", 0.8333, 0.6667, 0.5396], ["N", 0.8333, 0.1667, 0.5396], ["Ga", 0.0, 0.5, 0.497], ["Ga", 0.1667, 0.8333, 0.497], ["Ga", 0.0, 0.0, 0.497], ["Ga", 0.1667, 0.3333, 0.497], ["Ga", 0.3333, 0.6667, 0.497], ["Ga", 0.3333, 0.1667, 0.497], ["Ga", 0.5, 0.5, 0.497], ["Ga", 0.6667, 0.8333, 0.497], ["Ga", 0.5, 0.0, 0.497], ["Ga", 0.6667, 0.3333, 0.497], ["Ga", 0.8333, 0.6667, 0.497], ["Ga", 0.8333, 0.1667, 0.497], ["N", 0.1667, 0.6667, 0.4831], ["N", 0.3333, 1.0, 0.4831], ["N", 0.1667, 0.1667, 0.4831], ["N", 0.3333, 0.5, 0.4831], ["N", 0.5, 0.8333, 0.4831], ["N", 0.5, 0.3333, 0.4831], ["N", 0.6667, 0.6667, 0.4831], ["N", 0.8333, 1.0, 0.4831], ["N", 0.6667, 0.1667, 0.4831], ["N", 0.8333, 0.5, 0.4831], ["N", 0.0, 0.8333, 0.4831], ["N", 1.0, 0.3333, 0.4831], ["Ga", 0.1667, 0.6667, 0.4406], ["Ga", 0.3333, 1.0, 0.4406], ["Ga", 0.1667, 0.1667, 0.4406], ["Ga", 0.3333, 0.5, 0.4406], ["Ga", 0.5, 0.8333, 0.4406], ["Ga", 0.5, 0.3333, 0.4406], ["Ga", 0.6667, 0.6667, 0.4406], ["Ga", 0.8333, 1.0, 0.4406], ["Ga", 0.6667, 0.1667, 0.4406], ["Ga", 0.8333, 0.5, 0.4406], ["Ga", 0.0, 0.8333, 0.4406], ["Ga", 1.0, 0.3333, 0.4406], ["N", 0.0, 0.5, 0.4266], ["N", 0.1667, 0.8333, 0.4266], ["N", 0.0, 0.0, 0.4266], ["N", 0.1667, 0.3333, 0.4266], ["N", 0.3333, 0.6667, 0.4266], ["N", 0.3333, 0.1667, 0.4266], ["N", 0.5, 0.5, 0.4266], ["N", 0.6667, 0.8333, 0.4266], ["N", 0.5, 0.0, 0.4266], ["N", 0.6667, 0.3333, 0.4266], ["N", 0.8333, 0.6667, 0.4266], ["N", 0.8333, 0.1667, 0.4266], ["Ga", 0.0, 0.5, 0.3841], ["Ga", 0.1667, 0.8333, 0.3841], ["Ga", 0.0, 0.0, 0.3841], ["Ga", 0.1667, 0.3333, 0.3841], ["Ga", 0.3333, 0.6667, 0.3841], ["Ga", 0.3333, 0.1667, 0.3841], ["Ga", 0.5, 0.5, 0.3841], ["Ga", 0.6667, 0.8333, 0.3841], ["Ga", 0.5, 0.0, 0.3841], ["Ga", 0.6667, 0.3333, 0.3841], ["Ga", 0.8333, 0.6667, 0.3841], ["Ga", 0.8333, 0.1667, 0.3841], ["N", 0.1667, 0.6667, 0.3702], ["N", 0.3333, 1.0, 0.3702], ["N", 0.1667, 0.1667, 0.3702], ["N", 0.3333, 0.5, 0.3702], ["N", 0.5, 0.8333, 0.3702], ["N", 0.5, 0.3333, 0.3702], ["N", 0.6667, 0.6667, 0.3702], ["N", 0.8333, 1.0, 0.3702], ["N", 0.6667, 0.1667, 0.3702], ["N", 0.8333, 0.5, 0.3702], ["N", 0.0, 0.8333, 0.3702], ["N", 1.0, 0.3333, 0.3702], ["H", 0.3333, 1.0, 0.348], ["H", 0.1667, 0.1667, 0.348], ["H", 0.3333, 0.5, 0.348], ["H", 0.5, 0.8333, 0.348], ["H", 0.6667, 0.6667, 0.348], ["H", 0.6667, 0.1667, 0.348], ["H", 0.8333, 0.5, 0.348], ["H", 0.0, 0.8333, 0.348], ["H", 1.0, 0.3333, 0.348], ["Ga", 0.0006, 0.4943, 0.0013], ["Ga", 0.1627, 0.8203, 0.996], ["Ga", 0.9979, 0.9969, 0.9997], ["Ga", 0.1659, 0.3318, 0.0022], ["Ga", 0.3381, 0.6684, 0.9993], ["Ga", 0.3319, 0.1647, 0.9983], ["Ga", 0.4989, 0.498, 0.0021], ["Ga", 0.6665, 0.8297, 0.0015], ["Ga", 0.5006, 0.001, 0.9998], ["Ga", 0.6666, 0.3339, 0.9989], ["Ga", 0.8298, 0.6632, 0.002], ["Ga", 0.8331, 0.1626, 0.0028], ["N", 0.1689, 0.6622, 0.0137], ["N", 0.3272, 0.994, 0.0118], ["N", 0.1659, 0.1627, 0.0135], ["N", 0.3327, 0.5006, 0.0146], ["N", 0.5023, 0.8362, 0.0142], ["N", 0.4987, 0.3302, 0.0139], ["N", 0.6638, 0.6636, 0.0156], ["N", 0.8326, 0.9944, 0.0154], ["N", 0.6662, 0.1679, 0.0137], ["N", 0.8339, 0.4968, 0.014], ["N", 0.0016, 0.8301, 0.0123], ["N", 0.9999, 0.3295, 0.0157], ["Ga", 0.1675, 0.6668, 0.056], ["Ga", 0.3316, 0.9988, 0.0551], ["Ga", 0.1668, 0.1658, 0.0562], ["Ga", 0.3332, 0.5009, 0.0567], ["Ga", 0.5003, 0.834, 0.0564], ["Ga", 0.4998, 0.3325, 0.0562], ["Ga", 0.6662, 0.6666, 0.0573], ["Ga", 0.8334, 0.9989, 0.057], ["Ga", 0.6661, 0.167, 0.0563], ["Ga", 0.833, 0.4989, 0.0564], ["Ga", 0.0013, 0.8334, 0.0556], ["Ga", 0.0002, 0.3332, 0.0573], ["N", 0.0, 0.5, 0.0704], ["N", 0.1667, 0.8333, 0.0704], ["N", 0.0, 0.0, 0.0704], ["N", 0.1667, 0.3333, 0.0704], ["N", 0.3333, 0.6667, 0.0704], ["N", 0.3333, 0.1667, 0.0704], ["N", 0.5, 0.5, 0.0704], ["N", 0.6667, 0.8333, 0.0704], ["N", 0.5, 0.0, 0.0704], ["N", 0.6667, 0.3333, 0.0704], ["N", 0.8333, 0.6667, 0.0704], ["N", 0.8333, 0.1667, 0.0704], ["Ga", 0.0, 0.5, 0.1129], ["Ga", 0.1667, 0.8333, 0.1129], ["Ga", 0.0, 0.0, 0.1129], ["Ga", 0.1667, 0.3333, 0.1129], ["Ga", 0.3333, 0.6667, 0.1129], ["Ga", 0.3333, 0.1667, 0.1129], ["Ga", 0.5, 0.5, 0.1129], ["Ga", 0.6667, 0.8333, 0.1129], ["Ga", 0.5, 0.0, 0.1129], ["Ga", 0.6667, 0.3333, 0.1129], ["Ga", 0.8333, 0.6667, 0.1129], ["Ga", 0.8333, 0.1667, 0.1129], ["N", 0.1667, 0.6667, 0.1268], ["N", 0.3333, 1.0, 0.1268], ["N", 0.1667, 0.1667, 0.1268], ["N", 0.3333, 0.5, 0.1268], ["N", 0.5, 0.8333, 0.1268], ["N", 0.5, 0.3333, 0.1268], ["N", 0.6667, 0.6667, 0.1268], ["N", 0.8333, 1.0, 0.1268], ["N", 0.6667, 0.1667, 0.1268], ["N", 0.8333, 0.5, 0.1268], ["N", 0.0, 0.8333, 0.1268], ["N", 1.0, 0.3333, 0.1268], ["Ga", 0.1667, 0.6667, 0.1694], ["Ga", 0.3333, 1.0, 0.1694], ["Ga", 0.1667, 0.1667, 0.1694], ["Ga", 0.3333, 0.5, 0.1694], ["Ga", 0.5, 0.8333, 0.1694], ["Ga", 0.5, 0.3333, 0.1694], ["Ga", 0.6667, 0.6667, 0.1694], ["Ga", 0.8333, 1.0, 0.1694], ["Ga", 0.6667, 0.1667, 0.1694], ["Ga", 0.8333, 0.5, 0.1694], ["Ga", 0.0, 0.8333, 0.1694], ["Ga", 1.0, 0.3333, 0.1694], ["N", 0.0, 0.5, 0.1833], ["N", 0.1667, 0.8333, 0.1833], ["N", 0.0, 0.0, 0.1833], ["N", 0.1667, 0.3333, 0.1833], ["N", 0.3333, 0.6667, 0.1833], ["N", 0.3333, 0.1667, 0.1833], ["N", 0.5, 0.5, 0.1833], ["N", 0.6667, 0.8333, 0.1833], ["N", 0.5, 0.0, 0.1833], ["N", 0.6667, 0.3333, 0.1833], ["N", 0.8333, 0.6667, 0.1833], ["N", 0.8333, 0.1667, 0.1833], ["Ga", 0.0, 0.5, 0.2258], ["Ga", 0.1667, 0.8333, 0.2258], ["Ga", 0.0, 0.0, 0.2258], ["Ga", 0.1667, 0.3333, 0.2258], ["Ga", 0.3333, 0.6667, 0.2258], ["Ga", 0.3333, 0.1667, 0.2258], ["Ga", 0.5, 0.5, 0.2258], ["Ga", 0.6667, 0.8333, 0.2258], ["Ga", 0.5, 0.0, 0.2258], ["Ga", 0.6667, 0.3333, 0.2258], ["Ga", 0.8333, 0.6667, 0.2258], ["Ga", 0.8333, 0.1667, 0.2258], ["N", 0.1667, 0.6667, 0.2397], ["N", 0.3333, 1.0, 0.2397], ["N", 0.1667, 0.1667, 0.2397], ["N", 0.3333, 0.5, 0.2397], ["N", 0.5, 0.8333, 0.2397], ["N", 0.5, 0.3333, 0.2397], ["N", 0.6667, 0.6667, 0.2397], ["N", 0.8333, 1.0, 0.2397], ["N", 0.6667, 0.1667, 0.2397], ["N", 0.8333, 0.5, 0.2397], ["N", 0.0, 0.8333, 0.2397], ["N", 1.0, 0.3333, 0.2397], ["H", 0.3333, 1.0, 0.2619], ["H", 0.1667, 0.1667, 0.2619], ["H", 0.3333, 0.5, 0.2619], ["H", 0.5, 0.8333, 0.2619], ["H", 0.6667, 0.6667, 0.2619], ["H", 0.6667, 0.1667, 0.2619], ["H", 0.8333, 0.5, 0.2619], ["H", 0.0, 0.8333, 0.2619], ["H", 1.0, 0.3333, 0.2619], ["O", 0.6362, 0.1549, 0.8412], ["N", 0.904, 0.3249, 0.7053], ["Al", 0.5167, 0.6633, 0.9397], ["Ti", 0.0565, 0.6023, 0.9317], ["N", 0.6098, 0.8044, 0.7569], ["O", 0.7719, 0.0056, 0.8028], ["Ti", 0.9558, 0.5128, 0.7122], ["N", 0.7025, 0.4367, 0.7933], ["N", 0.794, 0.7056, 0.7522], ["O", 0.4961, 0.0173, 0.9596], ["O", 0.8505, 0.1503, 0.9639], ["O", 0.4769, 0.3422, 0.9153], ["Al", 0.1138, 0.4768, 0.7677], ["Ti", 0.0084, 0.3051, 0.9382], ["O", 0.199, 0.969, 0.8189], ["N", 0.1027, 0.0567, 0.8725], ["O", 0.9733, 0.8883, 0.7108], ["O", 0.613, 0.215, 0.9049], ["Ti", 0.0165, 0.8711, 0.7503], ["O", 0.4607, 0.4471, 0.8031], ["Ti", 0.9895, 0.8668, 0.88], ["Ti", 0.7566, 0.0796, 0.837], ["O", 0.3898, 0.9971, 0.9125], ["O", 0.4375, 0.6891, 0.8108], ["Ti", 0.3798, 0.0256, 0.8219], ["O", 0.3897, 0.7044, 0.9601], ["Ti", 0.2419, 0.1805, 0.8467], ["N", 0.1672, 0.6374, 0.7026], ["O", 0.9831, 0.0045, 0.7685], ["O", 0.9866, 0.741, 0.7843], ["Ti", 0.7726, 0.8646, 0.7817], ["O", 0.4656, 0.2012, 0.8044], ["Ti", 0.312, 0.3636, 0.7295], ["Ti", 0.6606, 0.0148, 0.6697], ["O", 0.6744, 0.8188, 0.961], ["O", 0.0333, 0.1881, 0.694], ["O", 0.2873, 0.2583, 0.7], ["N", 0.1437, 0.3028, 0.6487], ["O", 0.6123, 0.0913, 0.7008], ["Ti", 0.4036, 0.8447, 0.9319], ["O", 0.4962, 0.809, 0.6946], ["O", 0.479, 0.5038, 0.9619], ["Ti", 0.6239, 0.648, 0.7341], ["O", 0.1487, 0.7584, 0.9575], ["O", 0.8774, 0.5565, 0.9196], ["O", 0.8165, 0.1615, 0.6492], ["O", 0.6694, 0.9296, 0.8593], ["Al", 0.13, 0.1892, 0.7773], ["Ti", 0.4989, 0.1698, 0.9359], ["N", 0.7762, 0.9838, 0.6998], ["N", 0.8549, 0.9105, 0.9007], ["O", 0.0012, 0.0026, 0.654], ["O", 0.9308, 0.8013, 0.8447], ["O", 0.6745, 0.4043, 0.6492], ["O", 0.9702, 0.9888, 0.9596], ["O", 0.5304, 0.5511, 0.6506], ["O", 0.4303, 0.926, 0.7973], ["N", 0.3703, 0.5121, 0.9142], ["Al", 0.0473, 0.5088, 0.8336], ["O", 0.2569, 0.7071, 0.9091], ["O", 0.3172, 0.3629, 0.8651], ["O", 0.6506, 0.8511, 0.6492], ["O", 0.3492, 0.6605, 0.6499], ["Ti", 0.3322, 0.3555, 0.9389], ["N", 0.1091, 0.314, 0.7508], ["O", 0.864, 0.4278, 0.8406], ["O", 0.3767, 0.9001, 0.8565], ["O", 0.0749, 0.4422, 0.8032], ["Ti", 0.7176, 0.5633, 0.6692], ["Ti", 0.6854, 0.2351, 0.7303], ["Ti", 0.1836, 0.6571, 0.6626], ["O", 0.108, 0.6924, 0.8341], ["O", 0.43, 0.8859, 0.7411], ["Ti", 0.9957, 0.3073, 0.6661], ["O", 0.8744, 0.1427, 0.9154], ["Ti", 0.2191, 0.7445, 0.8701], ["O", 0.647, 0.3348, 0.9583], ["O", 0.2883, 0.1235, 0.6495], ["N", 0.5492, 0.8269, 0.9142], ["N", 0.7554, 0.1284, 0.7477], ["O", 0.0023, 0.5398, 0.7529], ["N", 0.3963, 0.1473, 0.8581], ["O", 0.5122, 0.4552, 0.7428], ["O", 0.6133, 0.4397, 0.8569], ["O", 0.2049, 0.8309, 0.6482], ["O", 0.1718, 0.3316, 0.9618], ["Ti", 0.6868, 0.3585, 0.8316], ["O", 0.6375, 0.6194, 0.9131], ["Ti", 0.4988, 0.4603, 0.8833], ["Ti", 0.9405, 0.2018, 0.7257], ["O", 0.1985, 0.9433, 0.7515], ["Ti", 0.4941, 0.0849, 0.8769], ["Al", 0.0484, 0.7995, 0.8193], ["O", 0.2829, 0.6343, 0.7604], ["Ti", 0.7114, 0.5136, 0.9352], ["N", 0.6749, 0.6905, 0.6947], ["Al", 0.5213, 0.6893, 0.6699], ["Ti", 0.2138, 0.4491, 0.8908], ["Ti", 0.639, 0.9583, 0.7281], ["Al", 0.3359, 0.0002, 0.6634], ["O", 0.299, 0.2428, 0.7621], ["O", 0.9264, 0.1804, 0.8547], ["O", 0.324, 0.9915, 0.6993], ["O", 0.5101, 0.1773, 0.7458], ["Ti", 0.8249, 0.9804, 0.9422], ["O", 0.3758, 0.5515, 0.7143], ["O", 0.1822, 0.5509, 0.8607], ["Ti", 0.4916, 0.3352, 0.7781], ["N", 0.0613, 0.4477, 0.9118], ["O", 0.7805, 0.6275, 0.9639], ["O", 0.832, 0.717, 0.6479], ["Ti", 0.9762, 0.1163, 0.8865], ["Al", 0.3651, 0.0097, 0.735], ["Ti", 0.5359, 0.6109, 0.8225], ["O", 0.8686, 0.5838, 0.6916], ["O", 0.3491, 0.1947, 0.9579], ["Ti", 0.6573, 0.8029, 0.887], ["O", 0.9998, 0.463, 0.9618], ["N", 0.0294, 0.491, 0.6511], ["Ti", 0.8348, 0.5591, 0.7676], ["O", 0.0952, 0.7825, 0.8885], ["O", 0.7089, 0.7316, 0.8089], ["O", 0.1597, 0.1972, 0.8145], ["O", 0.5453, 0.6384, 0.8629], ["O", 0.4972, 0.0144, 0.6487], ["Al", 0.1632, 0.17, 0.6698], ["Ti", 0.3393, 0.6974, 0.7198], ["Ti", 0.8566, 0.8749, 0.6828], ["O", 0.7637, 0.4286, 0.7352], ["O", 0.1351, 0.2651, 0.9093], ["Ti", 0.4366, 0.7872, 0.7791]]}, "definitions": "The barrier for holes is the channel's valence edge less the insulator's, and that for electrons is the insulator's conduction edge less the channel's. By our own rule, the glass's valence edge passes over one filled level for every 20 anions, which in oxides usually puts it 0.2 to 0.7 eV under the highest, and with nitrogen can put it further. Its conduction edge passes over up to as many empty levels that are spread over fewer than ten atoms.", "run_times": ["r²SCAN and HSE06 on the channel's crystal (4 atoms): 11 s on 16 vCPUs (Intel Xeon).", "melt, quench and vibrations of the glass with PET-MAD, 6 runs (109 atoms): 1,982 to 2,164 s each on 4 vCPUs (AMD EPYC).", "r²SCAN relaxation of the glass in the DFT code, 6 runs (109 atoms): 242 to 637 s each on 16 vCPUs (AMD EPYC).", "levels of the glass in the DFT code, once with HSE06 and twice with dielectric-dependent PBE0, 6 runs (109 atoms): 271 to 1,607 s each on 16 vCPUs (AMD EPYC, Intel Xeon).", "melt and quench of the insulator on the channel with PET-MAD, 10 runs (299 atoms): 1,176 to 2,366 s each on 16 vCPUs (AMD EPYC).", "r²SCAN relaxation of the stack in the DFT code, 10 runs (389 atoms): 447 to 1,039 s each on 16 vCPUs (AMD EPYC, Intel Xeon)."]}